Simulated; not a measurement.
{"formula": "NaCaMnBr6", "space_group": "P312", "property": "Bader charges", "method": {"name": "r²SCAN+U+rVV10 (U = 1.7 eV on Mn), with Bader's analysis of the density", "program": "our DFT code", "known_error": "In our tests on over 100 crystals, our DFT code's and VASP's mean charges of an element differed by 0.01 e in the median, and by about 0.3 e at most, in perchlorates, where our DFT code's match a calculation with all the electrons."}, "notes": ["A Bader charge is not an oxidation state: in a salt it's usually smaller, and in an alloy it also counts how the atoms share the space.", "Our own script averages the atoms' charges, and gives any maximum of the density on a bond between two like atoms of a non-metal or metalloid to those atoms.", "Electrons between the atoms, as in an electride, count as an atom's unless the density has a maximum there.", "The remaining notes are on the crystal's structure and ground state.", "r²SCAN+U+rVV10 can choose the wrong magnetic order, or give one to a crystal that really has none."], "caution": "The crystal's structure or ground state is in some doubt; see the notes after the results.", "structure": {"cell": {"a": 6.96, "c": 6.319}, "sites": [["Na", "1a", 0, 0, 0], ["Ca", "1d", "1/3", "2/3", 0.5], ["Mn", "1f", "2/3", "1/3", 0.5], ["Br", "6l", 0.3675, 0.0286, 0.7417]], "relaxed_in": "r²SCAN+U+rVV10 (U = 1.7 eV on Mn)", "starting_structure": "a calculated one from the Alexandria database"}, "values": {"mean_charges_e": {"Na": 0.88, "Ca": 1.55, "Mn": 1.43, "Br": -0.64}, "mean_basin_volumes_Å3": {"Na": 9.9, "Ca": 13.4, "Mn": 11.0, "Br": 38.3}}, "ground_state": {"method": "r²SCAN+U+rVV10", "program": "our DFT code", "energy_above_hull_meV_per_atom": 80, "magnetic_order": "ferromagnetic"}, "notes_on_the_results": {"notes": ["The remaining notes are on the crystal's structure and ground state.", "The Mn ions lie on a symmetry axis and, by a rough count from the net moment, may have their d level partly filled. Uniform strains that split it led to no clearly lower state, but no run started from a Jahn–Teller distortion that alternates from ion to ion. So r²SCAN+U+rVV10 could have missed a gap that needs such a distortion, or an order of the orbitals or charges.", "The crystal comes out as a metal with its U, which suits insulators: a U favours moments, and an order of charges or orbitals that would open a gap can be missed."]}, "run_times": {"this_property": ["Our DFT code, r²SCAN+U+rVV10 single point with Bader charges (9 atoms, 384 k-points, spin-polarised): 90 s on 16 vCPUs (Intel Xeon)."]}}